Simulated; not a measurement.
{"material": "amorphous Sr₀.₆Ta₀.₄O₁.₆ on Si", "family": "amorphous insulators on silicon, germanium and other cubic channels", "design": {"channel": "Si", "host": "Sr", "guest": "Ta", "share": 0.4, "nitrogen": 0}, "what": "one periodic stack of amorphous Sr₀.₆Ta₀.₄O₁.₆ and Si(001), with two interfaces", "formula": "Sr24Ta16O80Si88", "method": "A stack is periodic, with two abrupt interfaces on Si(001), and has no native oxide, interlayer, hydrogen or fixed charge. The insulator has just enough extra anions to take the electrons of the faces' cut bonds. The insulator was melted and quenched between the faces by the learned potential PET-MAD, with every mass set to 25 u, under restraints that keep the channel whole, its back bonds free of anions, the anions apart and the film unpolarised. Then r²SCAN relaxed it for up to about eight steps at one k-point, with the channel's inner planes held, and lined up the two sides by the potentials at their atoms. The insulator's edges are medians over 6 cells of the glass alone, which PET-MAD quenched and r²SCAN relaxed. They are from PBE0 with 1/ε∞ of exact exchange, in one snapshot of PET-MAD's zero-point and 300 K vibrations. The channel's edges are HSE06's at r²SCAN's lattice, with the valence edge raised as spin–orbit coupling raises r²SCAN's. The code is our DFT code, but for the channel's lattice and spin–orbit shift and the glass's ε∞, which are VASP's.", "check_against_measurements": {"summary": "This method failed its check, against internal photoemission from one group on 12 channels and photoemission from seven groups on silicon. Between channels, a change in the insulator's conduction edge over the channel's valence edge was 0.68 eV off (root mean square), where 0.5 was allowed and predicting no change gives 0.70. A change of insulator was 0.69 eV off for electrons, against 0.64, and 0.87 for holes, against 0.92. Without silica, both were about twice as far off as predicting no change. Against internal photoemission, the conduction edges of insulators other than silica lay 0.5 eV too low on silicon, on average, and 0.5 eV too high on germanium. Barriers for holes were 0.7 eV too high on average, and Al₂O₃'s and HfO₂'s on silicon 0.9 to 2.3 eV too high. Nine of the alloy channels weren't compared, SiGe among them. The channel's gap, which the barrier for electrons subtracts, is unchecked, as are the density, the permittivity and the bonds.", "properties": {}}, "caveats": ["The potential feels no long-range field, and it sets where the ions near the interface end up, and so the interface's dipole. Melting eight pairs again in r²SCAN moved their mean barriers by up to 0.7 eV, and the standard errors leave that out.", "A stack has a gap if r²SCAN gives it over 0.3 eV at its one k-point. The others are averaged in, and the mean is unsound if they are the majority.", "By our own rule, a cell is partly crystallised if its cations' strongest Bragg peak is over half a perfect crystal's. Glassy ones have 0.15 to 0.4 of it, and some lie between.", "The hybrid's gaps of these glasses can miss those of real films by about 2 eV either way. Silica's is 9.9 eV against a measured 8.9 (Afanas'ev and Stesmans, 2000)."], "this_stack": {"electron_barrier_ev": 1.224, "hole_barrier_ev": 3.82, "r2scan_gap_at_one_k_point_ev": 1.281}, "mean_of_all_stacks": {"electron_barrier_ev": 1.195, "hole_barrier_ev": 3.852, "percent_with_a_gap": 100.0}, "partly_crystallised": false, "strongest_bragg_peak_of_the_cations": 0.252, "mean_atom_of_the_channel_faces": {"bonds_to_insulator_anions": 2.062, "bonds_to_insulator_cations": 0.0, "bonds_along_the_face": 0.0, "share_with_under_four_bonds": 0.0}, "largest_force_left_ev_angstrom": 0.313, "quench_ps": 13.8, "structure_from_learned_potential": {"lattice_angstrom": [[10.88, 0.0, 0.0], [0.0, 10.88, 0.0], [0.0, 0.0, 32.865]], "sites_fractional": [["Si", 0.9797, 0.9734, 0.4146], ["Si", 0.2838, 0.2679, 0.4142], ["Si", 0.9748, 0.4772, 0.4162], ["Si", 0.2676, 0.7584, 0.4118], ["Si", 0.4751, 0.9797, 0.4145], ["Si", 0.7743, 0.2571, 0.4178], ["Si", 0.4821, 0.4819, 0.4158], ["Si", 0.7738, 0.7666, 0.4121], ["Si", 0.1272, 0.3729, 0.3769], ["Si", 0.3796, 0.125, 0.3712], ["Si", 0.1218, 0.8683, 0.3724], ["Si", 0.3773, 0.6184, 0.3722], ["Si", 0.6297, 0.371, 0.3769], ["Si", 0.8774, 0.1212, 0.3733], ["Si", 0.6262, 0.8763, 0.3744], ["Si", 0.8773, 0.6212, 0.3723], ["Si", 0.0028, 0.2489, 0.3327], ["Si", 0.2468, 0.9999, 0.3316], ["Si", 0.9997, 0.7464, 0.3305], ["Si", 0.2469, 0.4974, 0.3321], ["Si", 0.5049, 0.2527, 0.3318], ["Si", 0.7486, 0.0013, 0.3317], ["Si", 0.502, 0.7494, 0.3319], ["Si", 0.747, 0.4978, 0.3323], ["Si", 0.125, 0.125, 0.2897], ["Si", 0.375, 0.375, 0.2897], ["Si", 0.125, 0.625, 0.2897], ["Si", 0.375, 0.875, 0.2897], ["Si", 0.625, 0.125, 0.2897], ["Si", 0.875, 0.375, 0.2897], ["Si", 0.625, 0.625, 0.2897], ["Si", 0.875, 0.875, 0.2897], ["Si", 0.0, 0.0, 0.2483], ["Si", 0.25, 0.25, 0.2483], ["Si", 0.0, 0.5, 0.2483], ["Si", 0.25, 0.75, 0.2483], ["Si", 0.5, 0.0, 0.2483], ["Si", 0.75, 0.25, 0.2483], ["Si", 0.5, 0.5, 0.2483], ["Si", 0.75, 0.75, 0.2483], ["Si", 0.125, 0.375, 0.2069], ["Si", 0.375, 0.125, 0.2069], ["Si", 0.125, 0.875, 0.2069], ["Si", 0.375, 0.625, 0.2069], ["Si", 0.625, 0.375, 0.2069], ["Si", 0.875, 0.125, 0.2069], ["Si", 0.625, 0.875, 0.2069], ["Si", 0.875, 0.625, 0.2069], ["Si", 0.0, 0.25, 0.1655], ["Si", 0.25, 0.0, 0.1655], ["Si", 0.0, 0.75, 0.1655], ["Si", 0.25, 0.5, 0.1655], ["Si", 0.5, 0.25, 0.1655], ["Si", 0.75, 0.0, 0.1655], ["Si", 0.5, 0.75, 0.1655], ["Si", 0.75, 0.5, 0.1655], ["Si", 0.125, 0.125, 0.1241], ["Si", 0.375, 0.375, 0.1241], ["Si", 0.125, 0.625, 0.1241], ["Si", 0.375, 0.875, 0.1241], ["Si", 0.625, 0.125, 0.1241], ["Si", 0.875, 0.375, 0.1241], ["Si", 0.625, 0.625, 0.1241], ["Si", 0.875, 0.875, 0.1241], ["Si", 0.9984, 0.0018, 0.0828], ["Si", 0.2543, 0.247, 0.0798], ["Si", 0.0023, 0.497, 0.0832], ["Si", 0.244, 0.7564, 0.0834], ["Si", 0.499, 0.0003, 0.0811], ["Si", 0.7471, 0.2532, 0.0832], ["Si", 0.4996, 0.5015, 0.081], ["Si", 0.746, 0.75, 0.0799], ["Si", 0.127, 0.3777, 0.0392], ["Si", 0.3749, 0.1161, 0.0365], ["Si", 0.1216, 0.8817, 0.0403], ["Si", 0.3653, 0.63, 0.0427], ["Si", 0.6269, 0.3751, 0.0391], ["Si", 0.8741, 0.129, 0.0428], ["Si", 0.6162, 0.8739, 0.0355], ["Si", 0.8743, 0.6154, 0.0416], ["Si", 0.9811, 0.2702, 0.0005], ["Si", 0.2415, 0.9851, 0.9874], ["Si", 0.0153, 0.7269, 0.0031], ["Si", 0.2302, 0.5252, 0.9984], ["Si", 0.5295, 0.2253, 0.9971], ["Si", 0.7435, 0.0191, 0.9985], ["Si", 0.4459, 0.7708, 0.9954], ["Si", 0.7712, 0.4792, 0.9962], ["O", 0.7186, 0.6973, 0.4514], ["O", 0.079, 0.5988, 0.5503], ["O", 0.1174, 0.9554, 0.9521], ["O", 0.728, 0.775, 0.7267], ["O", 0.8692, 0.3651, 0.983], ["O", 0.2326, 0.6672, 0.6769], ["Sr", 0.0508, 0.6942, 0.6275], ["O", 0.6925, 0.1434, 0.8587], ["O", 0.9795, 0.0535, 0.8929], ["O", 0.051, 0.5461, 0.8944], ["Sr", 0.3086, 0.5606, 0.7935], ["O", 0.1107, 0.9106, 0.6226], ["Sr", 0.1652, 0.4297, 0.6948], ["O", 0.299, 0.1207, 0.5389], ["O", 0.8352, 0.826, 0.8858], ["Sr", 0.4985, 0.4847, 0.9236], ["Sr", 0.7979, 0.9664, 0.8293], ["O", 0.3638, 0.8758, 0.4152], ["Sr", 0.8187, 0.2034, 0.9242], ["Ta", 0.3158, 0.1795, 0.7399], ["Ta", 0.8598, 0.4028, 0.6529], ["O", 0.5469, 0.7484, 0.5196], ["O", 0.6593, 0.355, 0.7879], ["O", 0.2337, 0.7302, 0.4585], ["O", 0.8719, 0.6375, 0.7905], ["O", 0.8788, 0.3665, 0.4286], ["O", 0.0086, 0.5344, 0.4621], ["O", 0.2889, 0.3952, 0.53], ["O", 0.4531, 0.657, 0.7347], ["Sr", 0.2954, 0.6428, 0.5201], ["O", 0.2937, 0.0104, 0.7579], ["O", 0.7103, 0.122, 0.746], ["O", 0.7448, 0.1915, 0.4599], ["O", 0.2741, 0.1055, 0.9559], ["O", 0.9705, 0.9035, 0.7842], ["O", 0.3058, 0.3521, 0.7472], ["Ta", 0.5315, 0.7921, 0.8534], ["Sr", 0.1976, 0.9063, 0.8204], ["Sr", 0.7018, 0.5516, 0.7442], ["O", 0.4808, 0.0203, 0.4611], ["O", 0.0237, 0.2028, 0.9587], ["O", 0.4986, 0.3228, 0.8667], ["Sr", 0.6501, 0.6675, 0.5974], ["O", 0.3408, 0.8718, 0.9777], ["Ta", 0.162, 0.4412, 0.8712], ["O", 0.1287, 0.4377, 0.8173], ["O", 0.9203, 0.9869, 0.687], ["O", 0.6141, 0.6531, 0.8725], ["Sr", 0.8929, 0.0429, 0.6082], ["Sr", 0.921, 0.18, 0.7208], ["O", 0.9459, 0.7658, 0.9605], ["Sr", 0.6914, 0.3073, 0.5603], ["Ta", 0.8087, 0.8542, 0.6841], ["Ta", 0.209, 0.9951, 0.5844], ["O", 0.003, 0.4761, 0.6336], ["O", 0.0403, 0.0265, 0.4555], ["Sr", 0.1574, 0.939, 0.6968], ["Sr", 0.2477, 0.6988, 0.9184], ["O", 0.4573, 0.1635, 0.7045], ["O", 0.519, 0.2422, 0.518], ["Sr", 0.606, 0.0146, 0.5215], ["Ta", 0.6311, 0.622, 0.4976], ["O", 0.6145, 0.8596, 0.8089], ["Sr", 0.2466, 0.9669, 0.4777], ["Ta", 0.5215, 0.9989, 0.6338], ["Ta", 0.1409, 0.1178, 0.9156], ["Ta", 0.3546, 0.2525, 0.5091], ["Sr", 0.5392, 0.9234, 0.743], ["O", 0.3816, 0.3753, 0.4301], ["O", 0.1412, 0.7099, 0.7753], ["O", 0.158, 0.1714, 0.7134], ["O", 0.8732, 0.4208, 0.7089], ["O", 0.1556, 0.278, 0.8934], ["O", 0.6075, 0.5104, 0.5397], ["O", 0.7185, 0.5435, 0.956], ["O", 0.7214, 0.4529, 0.6233], ["O", 0.4285, 0.8676, 0.6765], ["O", 0.5702, 0.9026, 0.5921], ["Sr", 0.9304, 0.1671, 0.5011], ["O", 0.1283, 0.6369, 0.9868], ["O", 0.2361, 0.8716, 0.5464], ["O", 0.8102, 0.6301, 0.5233], ["O", 0.5449, 0.9068, 0.8942], ["O", 0.6434, 0.126, 0.9827], ["O", 0.4964, 0.2787, 0.9531], ["O", 0.4811, 0.6994, 0.9541], ["O", 0.7585, 0.388, 0.8748], ["O", 0.0825, 0.1117, 0.573], ["O", 0.8862, 0.2368, 0.6462], ["O", 0.5174, 0.5464, 0.4595], ["Ta", 0.9795, 0.7437, 0.764], ["O", 0.6102, 0.3684, 0.7082], ["Sr", 0.8512, 0.595, 0.8666], ["Ta", 0.6483, 0.302, 0.8441], ["O", 0.26, 0.2053, 0.4595], ["O", 0.4893, 0.6071, 0.6451], ["O", 0.0852, 0.816, 0.883], ["O", 0.9706, 0.7531, 0.7058], ["O", 0.2418, 0.0503, 0.8762], ["Sr", 0.6917, 0.7682, 0.9422], ["Sr", 0.4816, 0.3524, 0.6481], ["Sr", 0.452, 0.1159, 0.9028], ["O", 0.874, 0.8703, 0.4271], ["O", 0.3449, 0.0258, 0.6197], ["O", 0.3674, 0.765, 0.8387], ["O", 0.2712, 0.3696, 0.6398], ["O", 0.8287, 0.7741, 0.6341], ["O", 0.4645, 0.1863, 0.7816], ["Sr", 0.1385, 0.3406, 0.5869], ["O", 0.31, 0.5266, 0.8703], ["O", 0.8104, 0.9787, 0.9559], ["Ta", 0.9548, 0.5399, 0.5174], ["O", 0.9254, 0.3822, 0.5346], ["Ta", 0.5898, 0.2412, 0.7456], ["Ta", 0.9706, 0.8846, 0.9165], ["Ta", 0.4004, 0.6964, 0.6826], ["O", 0.2906, 0.4956, 0.9555], ["O", 0.7869, 0.1058, 0.5495], ["O", 0.6637, 0.9531, 0.6703], ["O", 0.5717, 0.1531, 0.6181]]}, "structure_after_r2scan": {"lattice_angstrom": [[10.88, 0.0, 0.0], [0.0, 10.88, 0.0], [0.0, 0.0, 32.865]], "sites_fractional": [["Si", 0.9817, 0.973, 0.4151], ["Si", 0.2795, 0.2661, 0.4133], ["Si", 0.9744, 0.4784, 0.4144], ["Si", 0.2723, 0.761, 0.4122], ["Si", 0.4742, 0.9878, 0.4128], ["Si", 0.7794, 0.2552, 0.4159], ["Si", 0.4825, 0.4755, 0.4167], ["Si", 0.7759, 0.7687, 0.4105], ["Si", 0.1283, 0.376, 0.3762], ["Si", 0.3756, 0.1263, 0.3695], ["Si", 0.1245, 0.868, 0.3731], ["Si", 0.3787, 0.616, 0.3735], ["Si", 0.6308, 0.3694, 0.3774], ["Si", 0.882, 0.1199, 0.3724], ["Si", 0.6267, 0.8798, 0.3744], ["Si", 0.8766, 0.6216, 0.3712], ["Si", 0.0041, 0.2496, 0.332], ["Si", 0.2454, 0.9984, 0.3309], ["Si", 0.0015, 0.7475, 0.3304], ["Si", 0.2488, 0.4992, 0.3316], ["Si", 0.5047, 0.2532, 0.3313], ["Si", 0.7501, 0.0019, 0.3312], ["Si", 0.5027, 0.7495, 0.3325], ["Si", 0.7462, 0.4972, 0.3318], ["Si", 0.125, 0.125, 0.2897], ["Si", 0.375, 0.375, 0.2897], ["Si", 0.125, 0.625, 0.2897], ["Si", 0.375, 0.875, 0.2897], ["Si", 0.625, 0.125, 0.2897], ["Si", 0.875, 0.375, 0.2897], ["Si", 0.625, 0.625, 0.2897], ["Si", 0.875, 0.875, 0.2897], ["Si", 0.0, 0.0, 0.2483], ["Si", 0.25, 0.25, 0.2483], ["Si", 0.0, 0.5, 0.2483], ["Si", 0.25, 0.75, 0.2483], ["Si", 0.5, 0.0, 0.2483], ["Si", 0.75, 0.25, 0.2483], ["Si", 0.5, 0.5, 0.2483], ["Si", 0.75, 0.75, 0.2483], ["Si", 0.125, 0.375, 0.2069], ["Si", 0.375, 0.125, 0.2069], ["Si", 0.125, 0.875, 0.2069], ["Si", 0.375, 0.625, 0.2069], ["Si", 0.625, 0.375, 0.2069], ["Si", 0.875, 0.125, 0.2069], ["Si", 0.625, 0.875, 0.2069], ["Si", 0.875, 0.625, 0.2069], ["Si", 0.0, 0.25, 0.1655], ["Si", 0.25, 0.0, 0.1655], ["Si", 0.0, 0.75, 0.1655], ["Si", 0.25, 0.5, 0.1655], ["Si", 0.5, 0.25, 0.1655], ["Si", 0.75, 0.0, 0.1655], ["Si", 0.5, 0.75, 0.1655], ["Si", 0.75, 0.5, 0.1655], ["Si", 0.125, 0.125, 0.1241], ["Si", 0.375, 0.375, 0.1241], ["Si", 0.125, 0.625, 0.1241], ["Si", 0.375, 0.875, 0.1241], ["Si", 0.625, 0.125, 0.1241], ["Si", 0.875, 0.375, 0.1241], ["Si", 0.625, 0.625, 0.1241], ["Si", 0.875, 0.875, 0.1241], ["Si", 0.9978, 0.0024, 0.0833], ["Si", 0.2539, 0.248, 0.0804], ["Si", 0.0013, 0.4979, 0.0836], ["Si", 0.2445, 0.7553, 0.0833], ["Si", 0.4988, 0.001, 0.0814], ["Si", 0.7473, 0.2522, 0.0836], ["Si", 0.4996, 0.5012, 0.0817], ["Si", 0.7462, 0.7498, 0.0804], ["Si", 0.1255, 0.3777, 0.0399], ["Si", 0.3748, 0.119, 0.0374], ["Si", 0.1202, 0.8833, 0.041], ["Si", 0.3671, 0.6271, 0.0425], ["Si", 0.6255, 0.3744, 0.0405], ["Si", 0.8725, 0.1275, 0.0429], ["Si", 0.6184, 0.8745, 0.0364], ["Si", 0.873, 0.6161, 0.0421], ["Si", 0.9774, 0.2713, 0.002], ["Si", 0.2463, 0.9889, 0.9917], ["Si", 0.0145, 0.7295, 0.0051], ["Si", 0.226, 0.5258, 0.9988], ["Si", 0.5283, 0.2275, 0.9983], ["Si", 0.7404, 0.0198, 0.9985], ["Si", 0.4516, 0.7734, 0.9982], ["Si", 0.7677, 0.4788, 0.9984], ["O", 0.7208, 0.696, 0.4494], ["O", 0.0963, 0.6139, 0.5459], ["O", 0.1228, 0.953, 0.9526], ["O", 0.7699, 0.8014, 0.7246], ["O", 0.866, 0.3655, 0.9841], ["O", 0.2501, 0.711, 0.6717], ["Sr", 0.0866, 0.7381, 0.6146], ["O", 0.7011, 0.1615, 0.8567], ["O", 0.9811, 0.0559, 0.8949], ["O", 0.0538, 0.5547, 0.9124], ["Sr", 0.2735, 0.5714, 0.8036], ["O", 0.1297, 0.9596, 0.622], ["Sr", 0.1738, 0.489, 0.6908], ["O", 0.3213, 0.1267, 0.532], ["O", 0.8411, 0.8234, 0.8861], ["Sr", 0.4984, 0.4934, 0.9258], ["Sr", 0.7949, 0.9714, 0.8342], ["O", 0.3717, 0.876, 0.4181], ["Sr", 0.8163, 0.2072, 0.9254], ["Ta", 0.2917, 0.2236, 0.7404], ["Ta", 0.8734, 0.4469, 0.6485], ["O", 0.5439, 0.7412, 0.519], ["O", 0.664, 0.3723, 0.7864], ["O", 0.2353, 0.7325, 0.4588], ["O", 0.8727, 0.6533, 0.7866], ["O", 0.8819, 0.3658, 0.4293], ["O", 0.0102, 0.5408, 0.4594], ["O", 0.3039, 0.3963, 0.5258], ["O", 0.4837, 0.7027, 0.7258], ["Sr", 0.3179, 0.6353, 0.5152], ["O", 0.2574, 0.0635, 0.7615], ["O", 0.688, 0.1506, 0.7371], ["O", 0.7542, 0.1849, 0.4579], ["O", 0.2773, 0.1048, 0.9579], ["O", 0.9611, 0.9214, 0.7857], ["O", 0.2615, 0.3907, 0.7533], ["Ta", 0.5263, 0.8048, 0.8493], ["Sr", 0.1884, 0.9247, 0.8198], ["Sr", 0.6951, 0.5808, 0.744], ["O", 0.4789, 0.0449, 0.4581], ["O", 0.022, 0.2048, 0.96], ["O", 0.5131, 0.3416, 0.8682], ["Sr", 0.6719, 0.7015, 0.5906], ["O", 0.3454, 0.8742, 0.9814], ["Ta", 0.1728, 0.4581, 0.8907], ["O", 0.1104, 0.4618, 0.8382], ["O", 0.9289, 0.0242, 0.6815], ["O", 0.5996, 0.666, 0.8705], ["Sr", 0.921, 0.0799, 0.6038], ["Sr", 0.9093, 0.218, 0.7146], ["O", 0.9468, 0.7717, 0.9624], ["Sr", 0.7069, 0.3187, 0.5625], ["Ta", 0.8381, 0.8786, 0.6777], ["Ta", 0.2292, 0.0294, 0.5801], ["O", 0.0167, 0.5266, 0.6321], ["O", 0.0393, 0.0262, 0.4566], ["Sr", 0.1582, 0.976, 0.6953], ["Sr", 0.2555, 0.7305, 0.9242], ["O", 0.4315, 0.2172, 0.7041], ["O", 0.5356, 0.2573, 0.5145], ["Sr", 0.6449, 0.0514, 0.5069], ["Ta", 0.6367, 0.6229, 0.4959], ["O", 0.6187, 0.8655, 0.8052], ["Sr", 0.2477, 0.9709, 0.4771], ["Ta", 0.5457, 0.0246, 0.6273], ["Ta", 0.1443, 0.1197, 0.9186], ["Ta", 0.3727, 0.2604, 0.5013], ["Sr", 0.5793, 0.935, 0.7368], ["O", 0.3874, 0.363, 0.434], ["O", 0.1262, 0.7276, 0.7745], ["O", 0.1496, 0.212, 0.7063], ["O", 0.8707, 0.4526, 0.7048], ["O", 0.1802, 0.2831, 0.9018], ["O", 0.6288, 0.5131, 0.5382], ["O", 0.7095, 0.5425, 0.9588], ["O", 0.7305, 0.4919, 0.6217], ["O", 0.4483, 0.9104, 0.6714], ["O", 0.6, 0.9392, 0.5841], ["Sr", 0.9572, 0.1977, 0.4959], ["O", 0.132, 0.6443, 0.9898], ["O", 0.2307, 0.8893, 0.5483], ["O", 0.8188, 0.6517, 0.5225], ["O", 0.5433, 0.9228, 0.8891], ["O", 0.641, 0.1281, 0.9832], ["O", 0.4931, 0.2844, 0.9547], ["O", 0.4819, 0.7068, 0.9553], ["O", 0.7766, 0.404, 0.8722], ["O", 0.1069, 0.1508, 0.5686], ["O", 0.9015, 0.2821, 0.6389], ["O", 0.5172, 0.5423, 0.4605], ["Ta", 0.9682, 0.7699, 0.7598], ["O", 0.5865, 0.413, 0.71], ["Sr", 0.9019, 0.5947, 0.8609], ["Ta", 0.6598, 0.3221, 0.843], ["O", 0.2458, 0.2054, 0.4579], ["O", 0.5029, 0.6521, 0.6363], ["O", 0.0855, 0.8149, 0.8831], ["O", 0.9965, 0.7953, 0.7014], ["O", 0.2409, 0.0552, 0.8774], ["Sr", 0.6925, 0.7637, 0.9391], ["Sr", 0.4907, 0.3893, 0.6441], ["Sr", 0.4492, 0.1342, 0.901], ["O", 0.8746, 0.8709, 0.4276], ["O", 0.3735, 0.0562, 0.612], ["O", 0.3619, 0.7828, 0.8341], ["O", 0.2824, 0.4238, 0.6363], ["O", 0.8605, 0.8029, 0.6272], ["O", 0.4482, 0.2345, 0.781], ["Sr", 0.1485, 0.3788, 0.584], ["O", 0.3107, 0.5538, 0.8774], ["O", 0.8062, 0.9806, 0.9555], ["Ta", 0.9639, 0.5621, 0.5148], ["O", 0.9356, 0.408, 0.5345], ["Ta", 0.5711, 0.2745, 0.7432], ["Ta", 0.9735, 0.8862, 0.9176], ["Ta", 0.4189, 0.7387, 0.6753], ["O", 0.2748, 0.4918, 0.9537], ["O", 0.815, 0.1362, 0.5453], ["O", 0.6832, 0.9616, 0.6648], ["O", 0.5983, 0.1843, 0.6203]]}, "definitions": "The barrier for holes is the channel's valence edge less the insulator's, and that for electrons is the insulator's conduction edge less the channel's. By our own rule, the glass's valence edge passes over one filled level for every 20 anions, which in oxides usually puts it 0.2 to 0.7 eV under the highest, and with nitrogen can put it further. Its conduction edge passes over up to as many empty levels that are spread over fewer than ten atoms.", "run_times": ["r²SCAN and HSE06 on the channel's crystal in our DFT code (8 atoms): 26 s on 16 vCPUs (Intel Xeon).", "melt, quench and vibrations of the glass with PET-MAD, 6 runs (104 atoms): 2,223 to 2,954 s each on 4 vCPUs (AMD EPYC).", "r²SCAN relaxation of the glass in our DFT code, 6 runs (104 atoms): 167 to 684 s each on 16 vCPUs (AMD EPYC).", "levels of the glass in our DFT code, once with HSE06 and twice with dielectric-dependent PBE0, 6 runs (104 atoms): 292 to 450 s each on 16 vCPUs (AMD EPYC).", "melt and quench of the insulator on the channel with PET-MAD, 10 runs (208 atoms): 843 to 2,215 s each on 16 vCPUs (AMD EPYC, Intel Xeon).", "r²SCAN relaxation of the stack in our DFT code, 10 runs (208 atoms): 135 to 441 s each on 16 vCPUs (AMD EPYC, Intel Xeon)."]}